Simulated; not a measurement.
{"formula": "Zr3IrAu2Al3", "space_group": "P-62m", "property": "Mössbauer parameters", "of": {"nucleus": "197Au"}, "method": {"name": "r²SCAN", "program": "dft", "known_error": "Those of linear gold(I) were 11 to 38% too small, and those of square-planar gold(III) up to 1.9 mm/s off, most of all where the measured one is near zero."}, "notes": ["Spin–orbit coupling is left out, which can move the gradients at and beside Ir and Au. In our tests it moved some heavy elements' by next to nothing, and Bi's in Bi₂Se₃ by over half.", "The line was fitted to shifts from −1.47 to +2.45 mm/s, so one outside that range may be further off."], "values": {"sites": {"Au": {"isomer_shift_mm_per_s": null, "quadrupole_splitting_mm_per_s": -0.93, "Vzz_1e21_V_per_m2": -8.73, "asymmetry": 0, "Vzz_axis": "along c"}}}, "structure": {"cell": {"a": 6.762, "c": 4.124}, "sites": [["Zr", "3f", 0.4072, 0, 0], ["Ir", "1a", 0, 0, 0], ["Au", "2d", "1/3", "2/3", 0.5], ["Al", "3g", 0.7601, 0, 0.5]], "relaxed_in": "r²SCAN", "starting_structure": "a calculated one from the Open Quantum Materials Database"}, "ground_state": {"method": "r²SCAN", "program": "dft", "energy_above_hull_meV_per_atom": 0, "magnetic_order": "none"}, "notes_on_the_results": {"notes": ["The parameters are for atoms at rest. Velocities are for the γ ray of 77.3 keV. The splitting has the sign of eQVzz, for the ground level's tabulated quadrupole moment Q of +547 mb (Stone, IAEA, INDC(NDS)-0833, 2021).", "At Au the isomer shift comes out as +6.04 mm/s.", "By Löwdin's projections in the DFT code, Au's d orbitals hold 9.45 electrons, and dxy + dx²−y² − (dxz + dyz)/2 − dz² is +0.01, with z along the axis of Vzz. These counts move charge from anions to cations, so they compare only between sites with like neighbours, and to about 0.03 electron. A positive imbalance makes Vzz more positive, but uneven p orbitals, which aren't counted, often outweigh it.", "The isomer shift is against a source in Pt, from the density at the nucleus by a straight line that is fitted to the measured shifts of 12 sites. It misses those by nearly a fifth of their range, so the shift isn't given as a value."]}, "run_times": {"this_property": ["r²SCAN single point with electric field gradients (9 atoms, 2,880 k-points): 3.4 min on 4 vCPUs (Intel Xeon).", "r²SCAN single point with electric field gradients on a coarser k-mesh as a check (9 atoms, 1,600 k-points): 68 s on 4 vCPUs (Intel Xeon).", "r²SCAN single point (9 atoms, 768 k-points): 24 s on 4 vCPUs (AMD EPYC).", "Together these used 20 vCPU-minutes."]}}